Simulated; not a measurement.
{"fragment": "SiHN(CH3)2", "formula": "SiC2H7N", "face": "C49-TiSi₂(021)", "about": "Part of a network of reactions for the thermal atomic layer deposition of TiSi2 on itself. The slab was cut from the crystal at rev-vdW-DF2's lattice (a = 3.537, b = 13.585, c = 3.572 Å), and is 8.6 Å thick, with its lowest 56% of atoms held and Si outermost. In rev-vdW-DF2 it had the lowest surface energy, by only 0.1%, of 34 endings of 9 low-index faces that aren't polar, each in its smallest cell, at chemical potentials midway between those of the film's equilibria with its two neighbouring solids. In rev-vdW-DF2's tests of this slab with Cl, CO and an adatom, a finer k-mesh than the energies' moved an energy of adsorption by up to 0.010 eV (0.7%), a wider cell (where the site was the same) by 0.01 eV (0.8%), and more held layers by 0.04 eV (3.3%), where the percentages are of those energies' mean size. By rev-vdW-DF2's static energies this ending would take up more Si even at the film's Si-poor limit, so a lone fragment here binds to a face that would probably be partly covered. The solid TiSi2 of a cycle's reactions is the usual form, against which this one's static energy is -0.015 eV an atom in rev-vdW-DF2. The film is taken to be this form of the crystal, though it may grow in another, or be amorphous.", "method": "Plane-wave PAW DFT. rev-vdW-DF2 made the structures and vibrations, from starts that learned potentials proposed, and r²SCAN+rVV10, optB88-vdW and RPBE are single points on those structures. optB88-vdW is close kin to rev-vdW-DF2, so their agreement shows little, and RPBE has no dispersion, so it binds large fragments too weakly. A star marks what is adsorbed. Each fragment is alone in its cell on a clean face, where a film that grows is crowded and rough. Energies are electronic, with no zero-point energy unless they say so. The slab is Ti30Si60, with its lowest 50 atoms held, in a cell of 1.36 nm² by 25 Å, with a dipole correction. Its k-mesh is 2×2 shifted for structures and 3×3 for energies, which are extrapolated from a Gaussian smearing of 0.2 eV. Each energy had a search for lower electronic states. rev-vdW-DF2's also tested for a magnet, and the other methods have spin only where it found one. Free molecules and solids were relaxed in rev-vdW-DF2 too, in cells and meshes of their own, and each method has one cutoff for them and the slab. Atoms count as bonded within 1.22 times the sum of their covalent radii plus 0.1 Å, and hollows of different stacking aren't told apart. Wavenumbers are with the slab held still, so by the reduced mass the stretch of a bond to one of its atoms is too low, by up to about half where that atom is much the lighter.", "search": "The learned potential PET-MAD relaxed 112 starts, which were made by docking it at random sites. It then tried 64 changes to the lowest. Another learned potential relaxed 144 more starts. DFT relaxed 5 of the proposed structures.", "known_errors": ["Against 9 binding energies of H, O and small molecules on Ru, Rh and Ir, derived from measurements, the mean absolute error was 0.33 eV (29% of the mean size) in rev-vdW-DF2, 0.49 (43%) in r²SCAN+rVV10, 0.33 (29%) in optB88-vdW and 0.29 (25%) in RPBE. In rev-vdW-DF2, all of them were too strong. RPBE's error is mostly that of NH₃ and two alkanes, which it binds too weakly or not at all. In rev-vdW-DF2, 7 differences between them of over 0.2 eV (0.61 on average) were 25% off, and 100% had the right sign. So rev-vdW-DF2 missed our pass mark (0.2 eV and 25%, with differences under 50% off and 85% right in sign). Trends between faces are barely tested. No measured case had a halogen, a precursor or a large ligand, or was on Mo or a compound.", "A random 75 early fragments were searched again, about three times as hard and from another seed. In rev-vdW-DF2 that found a state over 0.1 eV lower (3% of a mean formation energy) in 6 of them, by at most 0.8 eV. The larger ones among them had had about 50 to 65 starts on PET-MAD, where later ones have 112."], "first_starts_that_became_something_else_on_PET-MAD": {"SiN(CH3)2* + H*": 4}, "formation_energy_eV": {"reaction": "2 CH4(g) + NH3(g) + SiH4(g) → SiHN(CH3)2* + 4 H2(g)", "rev-vdW-DF2": 0.44, "r²SCAN+rVV10": 0.61, "optB88-vdW": 0.52, "RPBE": 1.82, "range": "1.38 eV, 163% of their mean size (0.17 eV without RPBE)", "signs": "agree"}, "in_rev-vdW-DF2": {"bonded": "N to 1 Si; Si to 2 Si and 1 Ti", "bonds_to_the_slab_Å": {"N5–Si(s)": [1.98], "Si10–Si(s)": [2.37, 2.76], "Si10–Ti(s)": [2.53]}, "own_bonds_Å": {"C1–N5": 1.49, "N5–C6": 1.48, "N5–Si10": 1.9, "Si10–H11": 1.5}, "bader_charge_e": -0.36, "bader_charges_e": {"C1": 0.28, "N5": -1.5, "C6": 0.28, "Si10": 1.06}, "work_function_eV": {"clean": 4.95, "with_it": 4.2}, "d_band_centre_of_the_bonded_atoms_when_clean_eV": 1.01, "largest_move_of_a_slab_atom_Å": 0.08, "wavenumbers_cm-1": "94 111 140 185 205 229 245 271 312 357 433 468 519 747 872 1004 1072 1095 1143 1200 1381 1408 1419 1426 1440 1444 2071 2920 2925 2988 3000 3009 3017", "poses_and_their_eV_above_it_on_the_structures_mesh": [["N to 1 Si; Si to 3 Si and 1 Ti", 0.0], ["N to 1 Si; Si to 2 Si and 1 Ti", 0.0], ["N to 1 Si; Si to 2 Si and 1 Ti", 0.05], ["N to 1 Si; Si to 3 Si and 1 Ti", 0.12], ["N to 1 Si; Si to 3 Si and 2 Ti", 0.26]], "structure_Å": "C1 0.00 0.00 2.77; H2 -0.93 0.33 2.29; H3 -0.09 -1.07 3.01; H4 0.15 0.58 3.70; N5 1.15 0.21 1.86; C6 2.40 -0.24 2.53; H7 2.56 0.36 3.44; H8 3.25 -0.11 1.86; H9 2.31 -1.30 2.80; Si10 1.18 1.96 1.12; H11 1.05 2.78 2.38; Si(s) 0.79 -0.56 0.08; Ti(s) 0.47 1.80 -1.30; Si(s) 3.10 2.03 -0.27"}, "run_times": ["a search for a fragment's poses with the learned potential PET-MAD (101 atoms): 672 s on 16 vCPUs (AMD EPYC).", "relaxations with a learned potential, and not DFT (101 atoms): 23 s on one shared H100.", "rev-vdW-DF2 relaxation of a slab, 6 runs (90 to 101 atoms): 52 to 334 s each on 16 vCPUs (AMD EPYC, Intel Xeon).", "rev-vdW-DF2 single point on a slab, with a search for lower electronic states, 4 runs (90 to 101 atoms): 31 to 374 s each on 16 vCPUs (AMD EPYC, Intel Xeon).", "r²SCAN+rVV10 single point on a slab, with a search for lower electronic states, 2 runs (90 to 101 atoms): 119 to 135 s each on 16 vCPUs (AMD EPYC).", "optB88-vdW single point on a slab, with a search for lower electronic states, 2 runs (90 to 101 atoms): 33 to 289 s each on 16 vCPUs (AMD EPYC, Intel Xeon).", "RPBE single point on a slab, with a search for lower electronic states, 2 runs (90 to 101 atoms): 44 to 101 s each on 16 vCPUs (AMD EPYC, Intel Xeon).", "rev-vdW-DF2 force constants of an adsorbate by finite differences in the DFT code, 2 runs (101 atoms): 601 to 1,325 s each on 16 vCPUs (AMD EPYC, Intel Xeon)."]}